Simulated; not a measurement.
{"material": "amorphous Ti₀.₉Zr₀.₁O₂ on GaP", "family": "amorphous insulators on silicon, germanium and other cubic channels", "design": {"channel": "GaP", "host": "Ti", "guest": "Zr", "share": 0.1, "nitrogen": 0}, "what": "one cell of amorphous Ti₀.₉Zr₀.₁O₂", "formula": "Ti31Zr3O68", "method": "Quenched from the melt with the learned potential PET-MAD, which also gave the vibrations, and relaxed with its cell in r²SCAN (our DFT code). The gap with vibrations is from one snapshot, so its difference from the gap at rest is noisy. A gap is at Γ. It passes over one filled level for every 20 anions, and up to as many empty ones that are spread over fewer than ten atoms. Our DFT code is version 0.2.0, and VASP is version 6.6.1, in our patched build r10. PET-MAD gives forces in two ways, as the gradient of its energy and by a quicker direct prediction, which needn't agree with it. This cell was quenched with the gradient, and the glasses in the method's own check against measurements with the direct forces. The optical permittivity is from r²SCAN in VASP.", "check_against_measurements": {"summary": "This method failed its check, against internal photoemission from one group on 12 channels and photoemission from seven groups on silicon. Between channels, a change in the insulator's conduction edge over the channel's valence edge was 0.68 eV off (root mean square), where 0.5 was allowed and predicting no change gives 0.70. A change of insulator was 0.69 eV off for electrons, against 0.64, and 0.87 for holes, against 0.92. Without silica, both were about twice as far off as predicting no change. Against internal photoemission, the conduction edges of insulators other than silica lay 0.5 eV too low on silicon, on average, and 0.5 eV too high on germanium. Barriers for holes were 0.7 eV too high on average, and Al₂O₃'s and HfO₂'s on silicon 0.9 to 2.3 eV too high. Nine of the alloy channels weren't compared, SiGe among them. The channel's gap, which the barrier for electrons subtracts, is unchecked, as are the density, the permittivity and the bonds.", "properties": {}}, "caveats": ["By our own rule, a cell is partly crystallised if its cations' strongest Bragg peak is over half a perfect crystal's. Glassy ones have 0.15 to 0.4 of it, and some lie between.", "The hybrid's gaps of these glasses can miss those of real films by about 2 eV either way. Silica's is 9.9 eV against a measured 8.9 (Afanas'ev and Stesmans, 2000)."], "quench_ps": 14.4, "partly_crystallised": false, "density_g_cm3": 3.406, "optical_permittivity_zz": 4.489, "gap_ev": {"r2scan": 3.396, "hse06": 4.593, "dielectric_dependent_pbe0": 5.098, "dielectric_dependent_pbe0_with_vibrations": 4.671}, "cations": {"Ti": {"anions_around": 5.129, "median_bond_angstrom": 1.9}, "Zr": {"anions_around": 5.667, "median_bond_angstrom": 2.117}}, "largest_force_left_ev_angstrom": 0.059, "structure_from_learned_potential": {"lattice_angstrom": [[11.178, 0.0, 0.0], [0.0, 11.178, 0.0], [0.0, 0.0, 11.178]], "sites_fractional": [["O", 0.4189, 0.5993, 0.5123], ["Ti", 0.0033, 0.1389, 0.6939], ["Ti", 0.5246, 0.0929, 0.4576], ["Ti", 0.9375, 0.6507, 0.3962], ["O", 0.9881, 0.5619, 0.2581], ["O", 0.9728, 0.1132, 0.5167], ["O", 0.1489, 0.9266, 0.5167], ["Ti", 0.5568, 0.0192, 0.7603], ["Ti", 0.6865, 0.6953, 0.2133], ["Zr", 0.7309, 0.7383, 0.8495], ["O", 0.9594, 0.7421, 0.0947], ["O", 0.1439, 0.3642, 0.3824], ["Ti", 0.153, 0.8668, 0.6782], ["Ti", 0.2154, 0.4505, 0.9841], ["O", 0.3047, 0.7949, 0.38], ["O", 0.8009, 0.9433, 0.5121], ["O", 0.9859, 0.1822, 0.2915], ["O", 0.4757, 0.9414, 0.8733], ["Ti", 0.2729, 0.6694, 0.4747], ["O", 0.5093, 0.387, 0.751], ["Ti", 0.7193, 0.4442, 0.0501], ["Ti", 0.9622, 0.9476, 0.5117], ["O", 0.6099, 0.7549, 0.5003], ["O", 0.2873, 0.3819, 0.5804], ["O", 0.1938, 0.1617, 0.1431], ["O", 0.6307, 0.1356, 0.3447], ["O", 0.281, 0.5007, 0.8145], ["O", 0.7681, 0.3503, 0.9157], ["O", 0.278, 0.2737, 0.7714], ["Ti", 0.7333, 0.2731, 0.7665], ["O", 0.7462, 0.0852, 0.1101], ["O", 0.9933, 0.9578, 0.6736], ["Ti", 0.4104, 0.293, 0.6678], ["O", 0.5767, 0.6496, 0.8453], ["O", 0.2388, 0.728, 0.6277], ["O", 0.0679, 0.2842, 0.6236], ["O", 0.3128, 0.7338, 0.8645], ["Ti", 0.3395, 0.875, 0.9458], ["O", 0.1169, 0.6002, 0.9518], ["O", 0.1762, 0.8873, 0.0037], ["O", 0.5056, 0.1661, 0.1187], ["O", 0.6523, 0.1419, 0.8098], ["Ti", 0.168, 0.3897, 0.7028], ["O", 0.3545, 0.2802, 0.2667], ["O", 0.4449, 0.2345, 0.5054], ["O", 0.3022, 0.5537, 0.3171], ["Ti", 0.2816, 0.1082, 0.819], ["O", 0.8258, 0.4507, 0.7023], ["O", 0.065, 0.7587, 0.7668], ["Ti", 0.0432, 0.1212, 0.1558], ["O", 0.2106, 0.1438, 0.4277], ["O", 0.9112, 0.4621, 0.0405], ["Ti", 0.5587, 0.6159, 0.4395], ["O", 0.3281, 0.3334, 0.0051], ["O", 0.8914, 0.2162, 0.7872], ["O", 0.5769, 0.9969, 0.5828], ["O", 0.9656, 0.8064, 0.4168], ["O", 0.7755, 0.871, 0.9583], ["O", 0.116, 0.6106, 0.4345], ["Ti", 0.9412, 0.3268, 0.9386], ["O", 0.97, 0.9706, 0.1273], ["O", 0.1584, 0.9506, 0.2548], ["O", 0.8676, 0.6207, 0.8566], ["O", 0.7167, 0.8525, 0.2027], ["O", 0.7782, 0.6469, 0.332], ["Ti", 0.2958, 0.2762, 0.4132], ["Ti", 0.1475, 0.5084, 0.3015], ["Ti", 0.6988, 0.851, 0.5926], ["Ti", 0.0101, 0.5905, 0.0878], ["O", 0.7044, 0.3407, 0.1726], ["O", 0.8, 0.7308, 0.6721], ["Ti", 0.6474, 0.1856, 0.1888], ["Zr", 0.3549, 0.67, 0.1759], ["O", 0.3551, 0.5612, 0.0356], ["Ti", 0.3476, 0.2105, 0.1067], ["O", 0.4256, 0.1269, 0.7186], ["Ti", 0.7833, 0.4191, 0.5413], ["O", 0.1732, 0.6988, 0.1749], ["O", 0.891, 0.5697, 0.5284], ["Ti", 0.248, 0.9611, 0.3864], ["O", 0.1438, 0.4609, 0.1308], ["O", 0.4061, 0.0147, 0.3857], ["Ti", 0.0195, 0.2525, 0.4323], ["O", 0.3975, 0.8187, 0.0859], ["O", 0.6487, 0.4888, 0.4831], ["O", 0.5306, 0.6519, 0.2699], ["O", 0.9686, 0.2121, 0.0402], ["O", 0.3218, 0.0863, 0.9683], ["O", 0.0922, 0.3704, 0.8826], ["Ti", 0.1833, 0.6496, 0.8073], ["O", 0.2588, 0.9471, 0.7688], ["O", 0.7132, 0.28, 0.6068], ["O", 0.5691, 0.4408, 0.9955], ["Ti", 0.8068, 0.9364, 0.0976], ["Ti", 0.9127, 0.5942, 0.7052], ["Ti", 0.0978, 0.8441, 0.1306], ["O", 0.6623, 0.8848, 0.7506], ["O", 0.8914, 0.3447, 0.442], ["O", 0.7175, 0.6131, 0.0779], ["O", 0.1132, 0.1207, 0.8014], ["O", 0.0782, 0.5339, 0.7024], ["Zr", 0.4659, 0.5213, 0.8804]]}, "structure_after_r2scan": {"lattice_angstrom": [[11.037, -0.16, -0.118], [-0.16, 11.254, -0.233], [-0.118, -0.233, 11.178]], "sites_fractional": [["O", 0.4132, 0.5886, 0.5063], ["Ti", 0.9954, 0.1396, 0.691], ["Ti", 0.5379, 0.0949, 0.4584], ["Ti", 0.9393, 0.6458, 0.3965], ["O", 0.9869, 0.5583, 0.2562], ["O", 0.9679, 0.1082, 0.5126], ["O", 0.156, 0.9264, 0.5201], ["Ti", 0.5554, 0.0182, 0.7582], ["Ti", 0.6876, 0.6989, 0.2194], ["Zr", 0.7279, 0.7413, 0.8463], ["O", 0.9569, 0.7452, 0.0958], ["O", 0.1471, 0.357, 0.3871], ["Ti", 0.148, 0.8595, 0.6732], ["Ti", 0.2174, 0.4526, 0.9872], ["O", 0.31, 0.7907, 0.3764], ["O", 0.7998, 0.9284, 0.4983], ["O", 0.9783, 0.1855, 0.2886], ["O", 0.473, 0.9458, 0.8727], ["Ti", 0.2741, 0.6694, 0.4713], ["O", 0.5265, 0.373, 0.7599], ["Ti", 0.7263, 0.4453, 0.0557], ["Ti", 0.9624, 0.9429, 0.505], ["O", 0.5992, 0.7509, 0.5075], ["O", 0.2957, 0.3705, 0.5865], ["O", 0.1861, 0.1622, 0.1434], ["O", 0.6407, 0.145, 0.347], ["O", 0.2861, 0.5005, 0.8147], ["O", 0.7631, 0.357, 0.9121], ["O", 0.2837, 0.2716, 0.7773], ["Ti", 0.7181, 0.2853, 0.758], ["O", 0.7478, 0.0878, 0.1147], ["O", 0.9888, 0.9521, 0.6673], ["Ti", 0.4143, 0.2818, 0.6727], ["O", 0.576, 0.6437, 0.8509], ["O", 0.2428, 0.7301, 0.6242], ["O", 0.0703, 0.2765, 0.6224], ["O", 0.3094, 0.7394, 0.8637], ["Ti", 0.3392, 0.8805, 0.9496], ["O", 0.1176, 0.6, 0.949], ["O", 0.174, 0.8917, 0.002], ["O", 0.5065, 0.1743, 0.1225], ["O", 0.6479, 0.1481, 0.8035], ["Ti", 0.1724, 0.3867, 0.7066], ["O", 0.356, 0.2811, 0.2716], ["O", 0.4503, 0.2278, 0.5094], ["O", 0.2959, 0.5563, 0.3076], ["Ti", 0.2769, 0.1072, 0.8201], ["O", 0.8201, 0.4557, 0.6996], ["O", 0.0551, 0.7406, 0.7499], ["Ti", 0.0298, 0.1359, 0.1457], ["O", 0.2156, 0.1366, 0.4273], ["O", 0.9149, 0.4686, 0.0329], ["Ti", 0.5547, 0.6102, 0.4367], ["O", 0.3267, 0.3353, 0.012], ["O", 0.8839, 0.2257, 0.777], ["O", 0.5852, 0.9989, 0.5827], ["O", 0.9769, 0.8006, 0.412], ["O", 0.7706, 0.8709, 0.9651], ["O", 0.1171, 0.602, 0.4365], ["Ti", 0.9377, 0.3332, 0.9273], ["O", 0.9717, 0.9773, 0.1277], ["O", 0.1679, 0.9425, 0.2593], ["O", 0.8643, 0.6273, 0.8546], ["O", 0.7223, 0.8563, 0.2137], ["O", 0.7754, 0.6483, 0.3391], ["Ti", 0.3003, 0.2708, 0.418], ["Ti", 0.1444, 0.4958, 0.3031], ["Ti", 0.698, 0.8511, 0.5923], ["Ti", 0.0154, 0.5993, 0.0901], ["O", 0.7182, 0.344, 0.1766], ["O", 0.7988, 0.7348, 0.6718], ["Ti", 0.6524, 0.1926, 0.1925], ["Zr", 0.3532, 0.6813, 0.1795], ["O", 0.3565, 0.5669, 0.0366], ["Ti", 0.3452, 0.213, 0.1089], ["O", 0.4166, 0.1161, 0.7148], ["Ti", 0.7806, 0.4204, 0.542], ["O", 0.1689, 0.7039, 0.1651], ["O", 0.8928, 0.5732, 0.5308], ["Ti", 0.2563, 0.9602, 0.391], ["O", 0.1427, 0.4604, 0.1293], ["O", 0.4183, 0.0119, 0.3828], ["Ti", 0.0165, 0.2499, 0.4359], ["O", 0.3995, 0.8249, 0.0881], ["O", 0.6457, 0.4885, 0.4792], ["O", 0.5288, 0.6542, 0.2705], ["O", 0.9587, 0.2219, 0.0297], ["O", 0.3207, 0.0899, 0.9703], ["O", 0.0953, 0.3708, 0.878], ["Ti", 0.1844, 0.6439, 0.8076], ["O", 0.2469, 0.9444, 0.7735], ["O", 0.704, 0.2799, 0.5968], ["O", 0.5692, 0.4382, 0.0088], ["Ti", 0.8041, 0.9398, 0.1055], ["Ti", 0.9183, 0.6085, 0.7057], ["Ti", 0.0975, 0.8506, 0.1286], ["O", 0.6607, 0.8865, 0.7517], ["O", 0.894, 0.3453, 0.4476], ["O", 0.7234, 0.6125, 0.0877], ["O", 0.1069, 0.1235, 0.8006], ["O", 0.0816, 0.5234, 0.7001], ["Zr", 0.4719, 0.5108, 0.8884]]}, "run_times": ["r²SCAN and HSE06 on the channel's crystal in our DFT code (8 atoms): 15 s on 16 vCPUs (AMD EPYC).", "melt and quench of the insulator on the channel with PET-MAD, 10 runs (220 atoms): 668 to 1,738 s each on 16 vCPUs (AMD EPYC, Intel Xeon).", "r²SCAN relaxation of the stack in our DFT code, 10 runs (220 atoms): 208 to 366 s each on 16 vCPUs (Intel Xeon).", "melt, quench and vibrations of the glass with PET-MAD, on its energy's gradient, 6 runs (102 atoms): 3,658 to 3,861 s each on 4 vCPUs (AMD EPYC).", "r²SCAN relaxation of the glass in our DFT code, 6 runs (102 atoms): 208 to 464 s each on 16 vCPUs (AMD EPYC, Intel Xeon).", "levels of the glass in our DFT code, once with HSE06 and twice with dielectric-dependent PBE0, 6 runs (102 atoms): 257 to 1,268 s each on 16 vCPUs (AMD EPYC, Intel Xeon)."]}